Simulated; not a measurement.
{"formula": "Li2Tl2PaSe4", "space_group": "C2/m", "property": "altermagnetism and spin splitting", "method": {"name": "r²SCAN+rVV10", "program": "dft", "known_error": "Its classing of a given order agreed with a second analysis for all 137 antiferromagnets in our tests, so it is as sure as the calculated order and structure."}, "notes": ["These values belong to the calculated collinear order, which may well not be the real one, and another order would have others.", "The values leave out spin–orbit coupling.", "The remaining notes are on the crystal's structure and ground state.", "Few compounds of Pa have been made, so a missing competing phase is likelier than usual.", "A partly filled 5f shell has several states in r²SCAN, and a calculation can end in one that is up to 0.1 eV per atom above the lowest, with another gap and another ranking of the magnetic orders.", "The moments on protactinium are the spins alone, without the orbital moment, which opposes the spin and is usually as large or larger. The real moments on protactinium, and their order, may be quite different, or they may vanish.", "r²SCAN puts the filled 5f levels of protactinium too high and the empty ones too low, so the real gap may be much wider than r²SCAN's.", "The ground state's two gaps alone don't show whether spin–orbit coupling has inverted the bands.", "With spin–orbit coupling a gap in r²SCAN+rVV10 is usually too narrow, unless the bands are inverted, so it needn't be nearer the real one than the gap without.", "r²SCAN+rVV10 can choose the wrong magnetic order, or give one to a crystal that really has none."], "structure": {"cell": {"a": 15.38, "b": 4.26, "c": 7.642, "beta": 110.94}, "sites": [["Li", "4i", 0.3166, 0, 0.01], ["Tl", "4i", 0.1397, 0, 0.5625], ["Pa", "2a", 0, 0, 0], ["Se", "4i", 0.1989, 0, 0.1808], ["Se", "4i", 0.4839, 0, 0.2391]], "relaxed_in": "r²SCAN+rVV10", "starting_structure": "a calculated one from the Alexandria database"}, "values": {"is_altermagnet": false, "largest_spin_moment_within_a_sphere_μB": 0.97}, "ground_state": {"method": "r²SCAN+rVV10", "program": "dft", "energy_above_hull_meV_per_atom": 18, "magnetic_order": "antiferromagnetic"}, "notes_on_the_results": {"notes": ["In the calculated order, spins are opposed in all of the Pa–Pa pairs at 4.26 Å. The real crystal's pattern can be another.", "It isn't an altermagnet, since a translation takes one spin's atoms to the other's, which makes the two spins' bands the same at every k-point. None of the orders that were searched is one."]}}